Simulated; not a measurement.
{"formula": "SrTi11O20", "space_group": "P-1", "property": "surface energy and band edges", "of": {"face": "(0 0 1)", "terminations": ["O, with 2 Ti at 0.31 Å beneath it as cut", "SrO, with TiO at 0.40 Å beneath it as cut"]}, "method": {"name": "r²SCAN+U (U = 1.4 eV on Ti) on a slab", "program": "dft"}, "notes": ["The slab's two sides differ, so its energy and stress are their means, and any pair of numbers is in the order of the terminations.", "In the slab, the orbitals that have a U started from the crystal's own filling. The free atoms were slightly shaken. The outer ions' other fillings weren't searched, and one may lie lower.", "The slab is bare and stoichiometric. A learned potential (PET-OMat) chose its cut and starting positions, from which r²SCAN+U relaxed it, with its middle held.", "The remaining notes are on the crystal's structure and ground state.", "r²SCAN+U can choose the wrong magnetic order, or give one to a crystal that really has none.", "A U can give moments to a compound with one d electron that really has none, as it does the metal SrVO₃, and VO₂, whose ions really pair."], "caution": "Some of these results are doubtful; see the notes after them.", "structure": {"cell": {"a": 7.186, "b": 7.738, "c": 13.26, "alpha": 90.49, "beta": 92.9, "gamma": 103.87}, "sites": [["Sr", "2i", 0.0408, 0.1805, 0.2353], ["Ti", "2i", 0.1361, 0.3588, 0.7145], ["Ti", "2i", 0.1756, 0.5712, 0.072], ["Ti", "2i", 0.1766, 0.4224, 0.4863], ["Ti", "2i", 0.1912, 0.0616, 0.5688], ["Ti", "2i", 0.1843, 0.2841, 0.9184], ["Ti", "2i", 0.1857, 0.9248, 1.0007], ["Ti", "2i", 0.2013, 0.8073, 0.4206], ["Ti", "2i", 0.4623, 0.5682, 0.2911], ["Ti", "2i", 0.4832, 0.775, 0.6311], ["Ti", "2i", 0.4899, 0.0645, 0.7943], ["Ti", "2i", 0.4876, 0.7037, 0.8745], ["O", "2i", 0.0047, 0.8359, 0.5265], ["O", "2i", 0.0034, 0.321, 0.0279], ["O", "2i", 0.0044, 0.3971, 0.8267], ["O", "2i", 0.0042, 0.1202, 0.6699], ["O", "2i", 0.0022, 0.5527, 0.3976], ["O", "2i", 0.0257, 0.0445, 0.905], ["O", "2i", 0.3239, 0.6748, 0.5154], ["O", "2i", 0.3161, 0.9542, 0.6683], ["O", "2i", 0.3308, 0.8811, 0.8735], ["O", "2i", 0.3172, 0.3222, 0.6004], ["O", "2i", 0.3255, 0.5341, 0.9532], ["O", "2i", 0.3181, 0.3853, 0.3703], ["O", "2i", 0.3348, 0.1829, 0.027], ["O", "2i", 0.3383, 0.4519, 0.1697], ["O", "2i", 0.3407, 0.8256, 0.0994], ["O", "2i", 0.3343, 0.0523, 0.4517], ["O", "2i", 0.3374, 0.2569, 0.7969], ["O", "2i", 0.3457, 0.5832, 0.7348], ["O", "2i", 0.3588, 0.7643, 0.3044], ["O", "2i", 0.382, 0.1202, 0.2344]], "relaxed_in": "r²SCAN+U (U = 1.4 eV on Ti)", "starting_structure": "a calculated one from the Materials Project", "slab": {"atoms": 128, "thickness_A": 13.2, "surface_cell": {"a": 7.74, "b": 14.37, "gamma": 76.1}}}, "values": {"mean_surface_energy_J_per_m2": null, "ionisation_energy_eV": null, "electron_affinity_eV": null}, "ground_state": {"method": "r²SCAN+U", "program": "dft", "energy_above_hull_meV_per_atom": 4, "magnetic_order": "antiferromagnetic"}, "notes_on_the_results": {"notes": ["The slab, or the cell that it's set against, may not have kept the crystal's state of spins and orbitals. So its figures are unreliable, and none is given as a value.", "The cut breaks 14.8 Ti–O (1.86 to 2.16 Å) and 5.6 Sr–O (2.61 to 2.89 Å) bonds per nm², besides 3.7 Sr–O (3.19 to 3.65 Å) contacts, for the two new faces together."], "on_the_method": {"known_error": "None applies, since it gives no value."}}, "run_times": {"this_property": ["The learned potential PET-OMat, first guess at the structure, which DFT may not use (128 atoms): 20 s on 4 vCPUs (AMD EPYC).", "The learned potential PET-OMat, screening and relaxations of candidate slabs, 4 runs: from 11 s (at most 96 atoms) to 6.4 min (at most 200 atoms, 2 faces) on 16 vCPUs (AMD EPYC), summing to 11 min.", "r²SCAN+U single point (256 atoms, 8 k-points, spin-polarised, cell with vacuum): 52 min on 32 vCPUs (AMD EPYC).", "r²SCAN+U single point, 4 runs (128 atoms, spin-polarised): from 3.7 min (24 k-points) to 5.7 min (12 k-points, cell with vacuum) on 16 vCPUs (AMD EPYC), summing to 18 min.", "r²SCAN+U relaxation in a fixed cell, 2 runs (128 atoms, 6 k-points, spin-polarised, cell with vacuum): 13 min (9 steps) and 61 min (20 steps) on 16 vCPUs.", "r²SCAN+U relaxation in a fixed cell, 2 runs (128 atoms, spin-polarised, 8 steps): 12 min (24 k-points) and 16 min (36 k-points) on 32 vCPUs (AMD EPYC).", "r²SCAN+U single point with band energies, 2 runs (128 atoms, bands at 1 k-point, spin-polarised): 63 s (4 k-points) and 2.5 min (16 k-points) on 16 vCPUs (AMD EPYC).", "HSE06 single point with band energies (128 atoms, 4 k-points, bands at 2 k-points, spin-polarised): 17 min on 32 vCPUs (Intel Xeon).", "Together these used 80 vCPU-hours.", "These runs were for 2 cuts of its faces together."]}}